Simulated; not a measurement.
{"defect": "a vacancy of N", "place": "5.2 Å into the amorphous Si₃N₄ from interface 2, GaN(1-100) under Si₃N₄", "stack": "Si₃N₄ on GaN(1-100)", "series": ["the N vacancy in a stack of Si₃N₄ on GaN(1-100), by its depth at interface 2, GaN(1-100) under Si₃N₄"], "model": "The clean cell has 298 atoms and is 12.7 × 10.4 Å in the plane. It repeats 13 Å of GaN and 11 Å of amorphous Si₃N₄, with no vacuum. In the plane the GaN has r²SCAN's lattice constant (a = 3.184 Å). The film is one small, fully bonded network of about 2.8 g/cm³, which stands in for the glass. 10% of its atoms are H, which its band edges and permittivity leave out. Each face has seven Ga–N and seven N–Si bonds to the film. In r²SCAN the highest filled level, which lies mostly on N in the film, is 0.8 eV over the channel's valence edge. One H bridges Ga and Si. The cell is one of 48 networks that were annealed by switching bonds under a model of springs, with 18 H atoms on chosen sorts of site. The learned potential PET-MAD relaxed the lowest, and r²SCAN chose among eight for a low energy, a clean gap, a small field in the channel and a usual density. The cell was aged until 47 anneals and pushes with PET-MAD proposed nothing that r²SCAN put 0.01 eV lower. r²SCAN then relaxed its atoms and its period. A real interface has many local structures, and this is only one.", "method": "Plane-wave PAW DFT in our DFT code, with waves that fade out about a cutoff of 510 eV and end at 561, the one k-point (¼, ¼, ¼) and 0.01 eV of Gaussian smearing. The meta-GGA r²SCAN and the screened hybrid HSE06 each relaxed all the atoms, at a fixed lattice. The learned potential PET-MAD, which knows no charge, relaxed 142 starts near this site and proposed 28 forms. Rough neutral single points, and then the relaxed states' orbitals, suggested which charges could be stable with the Fermi level between about 0.7 and 4.8 eV on HSE06's scale below. No charge past ±4 was tried, nor past ±2 in a cell that differs from the clean one only by an O atom or an added H. r²SCAN relaxed the likeliest forms, and some that were built by rule, with the charge +4, +3, +2, +1, 0, −1 or −2. In each charge that it held, it also relaxed any new form among the lowest two that another learned potential found from those forms and 32 or more distortions. That search had two rounds, whose starts and forms are counted together, repeats included. The second had more and other distortions, and handed up to twice as many forms to r²SCAN. HSE06 relaxed the lowest of them and further starts, with the charge +3, +2, +1, 0, −1 or −2. Each charge's lowest state was then solved again, in every functional, with a free spin and a search for lower electronic states. A charge counts only if it stays at the defect. Its periodic images are removed by this study's own solution of Komsa and Pasquarello's model, with a Gaussian charge and a fitted dipole between layers of calculated permittivity, lined up at the far atoms. As a check, HSE06 relaxed each state again in a cell of twice the area, without that search. A layer's band edges are calculated apart, in the same functional on a k-mesh, and lined up by the potential at its inner atoms. They are the bulk material's, and lack a thin layer's confinement, though a monolayer's are those of the lone sheet. A crystal's have r²SCAN's shift from spin–orbit coupling, which nothing else has, and a glass's lie in the tails of its bands. No energy has vibrations or temperature.", "known_errors": "Against 10 measured levels of dangling bonds at Si and SiC under SiO₂, HSE06 was 0.58 eV off on average (28% of the gap). That failed our check, as it did no better between like cases than predicting no change. On Si its +1/0 levels were on average 0.31 eV too low (28%), and its 0/−1 levels 0.13 eV too high (12%). On SiC those of a C adatom over a second-layer C, which may not be the measured centre, were 2.01 eV too high (62%). On the hollow site, which was tried afterwards, its +1/0 level was 0.43 eV too low (13%), and its 0/−1 level 0.92 eV too high (28%). Against 46 measured levels of main-group defects in bulk crystals, placed in the middle of such stacks' channels, HSE06 gave a value for 43, and was 0.13 eV off on average (7% of the gap). That missed our marks, but beat predicting no change between like cases. Against 24 measured levels of transition metals placed likewise, HSE06 was 0.18 eV off on average (13% of the gap). That passed our check. Against 9 measured levels in insulators, which are less surely assigned, HSE06 gave a value for 7, and was 0.54 eV off on average (8% of the insulator's calculated gap), mostly too low. That missed our marks, but beat predicting no change between like cases. Against 36 measured valence offsets at insulators, HSE06 was 0.73 eV off on average (36% of their size), mostly too low. That missed our marks, but beat predicting no change between like cases. HSE06's isotropic hyperfine couplings were a median of 22% from 9 measured ones. That missed our marks, but beat predicting no change between like cases. At the nitride's K centre (a dangling bond on Si with three N behind it), HSE06 had the neutral's spin on that Si, as measured, at 6 of 6 sites, and the measured negative U at 2 of 6 sites (with no value at 1). The mean of its two levels was 1.22 eV too low (27% of the gap). This is no independent check. A 4×4 k-mesh moved r²SCAN's formation energies of seven defects by up to 0.03 eV (about 1%) in a stack on Si that is 12 Å wide, and a Si vacancy's by 0.18 eV (about 5%) in one of 11 Å. The search for forms had one round unless the method says two, and it can miss a lower one, above all in a glass. After one round, a harder search put some charge over 0.1 eV lower in r²SCAN in 18 of 70 random defects, by 0.55 eV on average (19% of those formation energies) and up to 1.3. After two, a third round did so in 8 of 50 others, by 0.47 eV on average (23% of those formation energies) and up to 1.0. A state with fewer than two unpaired electrons had our DFT code's light search for lower electronic states, and its standard one lowered none of 180 such states. In 139 defects, VASP's r²SCAN levels on the same structures differed by 0.02 eV on average (0.8% of the first layer's HSE06 gap).", "notes": ["In HSE06's charge +3 and +2 the defect's rebonding has left Si200 short of a bond, about 7 Å away and 0.8 Å into the amorphous Si₃N₄ from interface 2, GaN(1-100) under Si₃N₄. A carrier on such an atom counts as staying at the defect, but the place given and the model of the images don't follow it there. ", "The defect may have further levels in its own layer's wider gap, since a charge whose orbital lies in the bands of GaN can't be kept on it here.", "In HSE06 the valence band of amorphous Si₃N₄ reaches into the gap of GaN, to 0.92 eV, so a level or a Fermi level under that lies in that band.", "At a level outside the gap of GaN, one of the two charges would in time give its carrier to those bands. It stays at the defect here, since this thin cell's gap is wider or its own atoms hold it."], "conventions": "Edges, levels and orbitals count from each functional's own valence edge of GaN, where that layer comes nearest to the defect. A formation energy has the Fermi level there, and exchanges atoms with N₂ molecules. Atoms keep their numbers in the clean stack. The near atoms' places count from the defect's centre, with z across the layers. Each is at its periodic image nearest that, so a bond may cross the cell's edge. An IAO charge is an atom's charge in our DFT code's intrinsic atomic orbitals. A distortion includes any shift of whole layers against each other, which so small a cell can exaggerate.", "the_site_in_the_clean_stack_in_HSE06": {"atoms": [{"atom": "N247", "bonds_angstrom": ["Si 1.689", "Si 1.740", "Si 1.757"], "bond_angles_degrees": [87.0, 110.1, 139.8], "iao_charge": -1.13}], "distances_between_its_neighbours_angstrom": [2.41, 2.81, 3.24]}, "band_edges_eV": {"HSE06": {"GaN": {"valence": 0.0, "conduction": 3.21}, "amorphous Si₃N₄": {"valence": 0.92, "conduction": 5.36}}, "HISS": {"GaN": {"valence": 0.0, "conduction": 4.06}, "amorphous Si₃N₄": {"valence": 0.86, "conduction": 6.14}}, "TASK": {"GaN": {"valence": 0.0, "conduction": 3.11}, "amorphous Si₃N₄": {"valence": 1.0, "conduction": 5.51}}, "r²SCAN": {"GaN": {"valence": 0.0, "conduction": 2.36}, "amorphous Si₃N₄": {"valence": 0.98, "conduction": 4.53}}, "G₀W₀ from HSE06, in the bulk crystal, on HSE06's scale, with no like correction to the defect's levels": {"known_error": "G₀W₀'s edges aren't shown to be better than the hybrids'. It has no vertex terms or vibrations, its gap of Si is 1.41 eV, or 26% over the 1.12 measured at room temperature, and a start from r²SCAN made seven crystals' gaps 6 to 15% narrower.", "GaN": {"valence": -0.8, "conduction": 3.11}}}, "lowest held charges as the Fermi level rises through the gap of GaN": {"HSE06": ["+3", "+1"], "HISS": ["+3", "+1", "0"], "TASK": ["+3", "+1"], "r²SCAN": ["+3", "+1"]}, "charge_transition_levels": [{"charges": "+3/+2", "eV": {"HSE06": 2.81, "HISS": 3.2, "TASK": 2.47, "r²SCAN": 2.2}, "against GaN": {"in the gap": ["HSE06", "HISS", "TASK", "r²SCAN"]}, "in_HSE06": {"both_charges_can_be_the_lowest": false, "mass_weighted_distortion_angstrom_root_u": 2.9, "from the edges of GaN, eV": {"over_valence": 2.81, "under_conduction": 0.4}, "from the edges of amorphous Si₃N₄, eV": {"over_valence": 1.89, "under_conduction": 2.56}, "at the fixed atoms of charge +2": {"vertical_level_eV": 1.32, "relaxation_energy_eV": 1.49}, "eV in a cell of twice the area": 2.81}}, {"charges": "+3/+1", "eV": {"HSE06": 2.53, "HISS": 3.03, "TASK": 2.2, "r²SCAN": 1.95}, "against GaN": {"in the gap": ["HSE06", "HISS", "TASK", "r²SCAN"]}, "in_HSE06": {"both_charges_can_be_the_lowest": true, "mass_weighted_distortion_angstrom_root_u": 10.0, "note": "The two charges differ in their bonds, so the distortion and any relaxation energy include that rebonding, which may have a barrier.", "from the edges of GaN, eV": {"over_valence": 2.53, "under_conduction": 0.68}, "from the edges of amorphous Si₃N₄, eV": {"over_valence": 1.61, "under_conduction": 2.83}, "eV in a cell of twice the area": 2.59}}, {"charges": "+2/+1", "eV": {"HSE06": 2.25, "HISS": 2.87, "TASK": 1.93, "r²SCAN": 1.69}, "against GaN": {"in the gap": ["HSE06", "HISS", "TASK", "r²SCAN"]}, "in_HSE06": {"both_charges_can_be_the_lowest": false, "mass_weighted_distortion_angstrom_root_u": 9.2, "note": "The two charges differ in their bonds, so the distortion and any relaxation energy include that rebonding, which may have a barrier.", "from the edges of GaN, eV": {"over_valence": 2.25, "under_conduction": 0.96}, "from the edges of amorphous Si₃N₄, eV": {"over_valence": 1.33, "under_conduction": 3.11}, "eV in a cell of twice the area": 2.37}}, {"charges": "+1/0", "eV": {"HSE06": 3.91, "HISS": 3.94, "TASK": 3.79, "r²SCAN": 3.46}, "against GaN": {"over the conduction edge": ["HSE06", "TASK", "r²SCAN"], "in the gap": ["HISS"]}, "in_HSE06": {"both_charges_can_be_the_lowest": false, "mass_weighted_distortion_angstrom_root_u": 14.4, "note": "The two charges differ in their bonds, so the distortion and any relaxation energy include that rebonding, which may have a barrier.", "from the edges of GaN, eV": {"over_valence": 3.91, "under_conduction": -0.7}, "from the edges of amorphous Si₃N₄, eV": {"over_valence": 2.99, "under_conduction": 1.45}, "at the fixed atoms of charge 0": {"vertical_level_eV": 1.9, "relaxation_energy_eV": 2.02}, "eV in a cell of twice the area": 3.88}}, {"charges": "+1/−1", "eV": {"HSE06": 3.88, "HISS": 4.18, "TASK": 3.95, "r²SCAN": 3.42}, "against GaN": {"over the conduction edge": ["HSE06", "HISS", "TASK", "r²SCAN"]}, "in_HSE06": {"both_charges_can_be_the_lowest": true, "mass_weighted_distortion_angstrom_root_u": 17.5, "note": "The two charges differ in their bonds, so the distortion and any relaxation energy include that rebonding, which may have a barrier.", "from the edges of GaN, eV": {"over_valence": 3.88, "under_conduction": -0.67}, "from the edges of amorphous Si₃N₄, eV": {"over_valence": 2.96, "under_conduction": 1.49}, "eV in a cell of twice the area": 3.8}}, {"charges": "0/−1", "eV": {"HSE06": 3.84, "HISS": 4.41, "TASK": 4.11, "r²SCAN": 3.38}, "against GaN": {"over the conduction edge": ["HSE06", "HISS", "TASK", "r²SCAN"]}, "in_HSE06": {"both_charges_can_be_the_lowest": false, "mass_weighted_distortion_angstrom_root_u": 8.8, "note": "The two charges differ in their bonds, so the distortion and any relaxation energy include that rebonding, which may have a barrier.", "from the edges of GaN, eV": {"over_valence": 3.84, "under_conduction": -0.63}, "from the edges of amorphous Si₃N₄, eV": {"over_valence": 2.92, "under_conduction": 1.52}, "at the fixed atoms of charge −1": {"vertical_level_eV": 1.82, "relaxation_energy_eV": 2.01}, "eV in a cell of twice the area": 3.71}}], "U = E(q+1) + E(q−1) − 2E(q), in eV, by q": {"+2": {"HSE06": -0.56, "HISS": -0.33, "TASK": -0.55, "r²SCAN": -0.52}, "+1": {"HSE06": 1.66, "HISS": 1.07, "TASK": 1.87, "r²SCAN": 1.77}, "0": {"HSE06": -0.08, "HISS": 0.48, "TASK": 0.32, "r²SCAN": -0.08}}, "charge_states": [{"charge": "+3", "formation_energy_eV": {"HSE06": -5.92, "HISS": -6.61, "r²SCAN": -4.26}, "in_HSE06": {"net_spin_moment_mu_B": 0, "atoms": [{"atom": "Si231", "bonds_angstrom": {"N261": 1.698, "N295": 1.724, "N243": 1.733, "N242": 1.817}, "bond_angles_degrees": [88.0, 89.9, 113.3, 113.7, 115.1, 137.8], "iao_charge": 1.49, "iao_charge_in_the_clean_stack": 1.5}, {"atom": "Si214", "bonds_angstrom": {"N284": 1.733, "N282": 1.756, "N273": 1.781, "N289": 1.829}, "bond_angles_degrees": [90.4, 103.4, 103.8, 111.8, 114.0, 130.4], "iao_charge": 1.46, "iao_charge_in_the_clean_stack": 1.44}, {"atom": "Si194", "bonds_angstrom": {"N266": 1.685, "N291": 1.688, "N282": 1.691}, "bond_angles_degrees": [114.7, 118.3, 126.9], "iao_charge": 1.53, "iao_charge_in_the_clean_stack": 1.46}, {"atom": "Si200", "bonds_angstrom": {"H163": 1.559, "N287": 1.694, "N185": 1.696, "N2": 1.734}, "bond_angles_degrees": [98.4, 104.1, 106.4, 108.2, 119.8, 121.0], "iao_charge": 1.38, "iao_charge_in_the_clean_stack": 1.4}, {"atom": "N295", "bonds_angstrom": {"Si231": 1.724, "Si239": 1.743, "Si217": 1.899}, "bond_angles_degrees": [82.4, 98.7, 129.9], "iao_charge": -1.12, "iao_charge_in_the_clean_stack": -1.08}, {"atom": "Si225", "bonds_angstrom": {"N260": 1.667, "N284": 1.696, "N249": 1.704, "N191": 1.893}, "bond_angles_degrees": [87.7, 102.1, 109.5, 109.6, 118.1, 124.6], "iao_charge": 1.51, "iao_charge_in_the_clean_stack": 1.51}, {"atom": "N273", "bonds_angstrom": {"Si214": 1.781, "Si205": 1.8, "Si206": 1.817}, "bond_angles_degrees": [106.5, 112.8, 117.4], "iao_charge": -1.08, "iao_charge_in_the_clean_stack": -1.13}], "distances_across_the_defect_angstrom": {"Si214–Si194": 3.05, "Si231–Si194": 4.34, "Si231–Si214": 4.37}, "new_bonds_angstrom": {"N191–Si225": 1.89, "Si214–N273": 1.78, "Si217–N254": 2.09, "Si231–N295": 1.72}, "broken_bonds_angstrom": {"Si200–N295": 2.81, "Si225–N273": 2.81}, "largest_move_of_a_host_atom_angstrom": {"within 5 Å": 1.29, "beyond": 0.76}, "localised_orbitals": [{"eV": 4.15, "spin": "both", "filling": 0.0, "share_on_the_near_atoms": 0.67, "largest_shares": {"Si194": 0.36, "N266": 0.08, "N282": 0.07}}], "included_correction_for_periodic_images_eV": 0.89, "near_atoms_angstrom": {"N282": [0.1, 0.51, -2.02], "Si194": [1.62, -0.06, -1.53], "N242": [0.89, -1.69, 1.37], "Si231": [-0.9, -1.56, 1.66], "H190": [0.66, 1.69, 2.08], "N261": [-2.32, -1.39, 0.75], "N291": [1.82, -1.72, -1.29], "Si214": [-1.22, -0.52, -2.57], "N284": [-1.27, -2.02, -1.7], "N243": [-1.39, -0.17, 2.57], "N189": [0.03, 2.39, 1.72], "Si203": [-0.43, 2.2, -1.99], "Si167": [1.42, -2.71, 0.11], "N289": [-2.66, 0.1, -1.63], "Si218": [-2.68, -1.54, -0.87], "N266": [2.78, 1.14, -1.31], "N251": [-1.81, 2.66, -1.04], "H178": [3.24, -0.85, 0.89], "Si217": [0.85, -2.32, 3.1], "N295": [-0.85, -3.01, 2.6], "Si225": [-0.77, -3.31, -2.67], "N273": [-1.08, -1.03, -4.27], "N249": [0.68, -2.89, -3.47], "Si239": [-0.36, -4.62, 2.14], "Si205": [0.46, -1.82, -4.77], "N260": [-1.82, -3.5, -3.95], "N191": [-1.23, -5.07, -2.13], "Si206": [-2.43, -2.13, -4.79], "N287": [-0.8, 4.65, 3.38], "H163": [-1.63, -3.38, 4.7], "Si200": [-1.86, -4.89, 4.41], "N185": [-3.38, -5.07, 3.69], "N2": [-1.55, 4.86, 6.01]}}, "change of HSE06's formation energy in a cell of twice the area, eV": -0.09, "higher_forms_without_the_electronic_search": {"r²SCAN": [{"eV_higher": 1.12, "net_spin_moment_mu_B": 0, "new_bonds_angstrom": {"H190–N270": 1.03, "N191–Si225": 1.89, "Si214–N273": 1.78, "Si217–N254": 1.86, "Si231–N295": 1.72}, "broken_bonds_angstrom": {"N189–H190": 2.57, "Si200–N295": 2.77, "Si225–N273": 2.82}}, {"eV_higher": 1.2, "net_spin_moment_mu_B": 0, "new_bonds_angstrom": {"H190–N243": 1.11, "N191–Si225": 1.89, "Si214–N273": 1.78, "Si217–N254": 2.03, "Si231–N295": 1.71}, "broken_bonds_angstrom": {"N189–H190": 1.66, "Si200–N295": 2.83, "Si225–N273": 2.82}}]}}, {"charge": "+2", "formation_energy_eV": {"HSE06": -3.12, "HISS": -3.41, "r²SCAN": -2.06}, "in_HSE06": {"net_spin_moment_mu_B": 1, "atoms": [{"atom": "Si231", "bonds_angstrom": {"N261": 1.7, "N295": 1.733, "N243": 1.738, "N242": 1.809}, "bond_angles_degrees": [87.7, 89.3, 113.1, 114.1, 115.1, 138.6], "iao_charge": 1.49, "iao_charge_in_the_clean_stack": 1.5}, {"atom": "Si214", "bonds_angstrom": {"N282": 1.718, "N284": 1.74, "N273": 1.802, "N289": 1.856}, "bond_angles_degrees": [89.2, 102.6, 105.2, 114.0, 114.5, 128.4], "iao_charge": 1.46, "iao_charge_in_the_clean_stack": 1.44}, {"atom": "Si194", "bonds_angstrom": {"N291": 1.771, "N282": 1.781, "N266": 1.785}, "bond_angles_degrees": [108.4, 111.7, 119.3], "iao_charge": 1.08, "iao_charge_in_the_clean_stack": 1.46}, {"atom": "Si200", "bonds_angstrom": {"H163": 1.567, "N287": 1.693, "N185": 1.694, "N2": 1.739}, "bond_angles_degrees": [97.4, 104.5, 105.8, 108.3, 120.5, 121.5], "iao_charge": 1.38, "iao_charge_in_the_clean_stack": 1.4}, {"atom": "N295", "bonds_angstrom": {"Si231": 1.733, "Si239": 1.747, "Si217": 1.913}, "bond_angles_degrees": [81.6, 98.0, 128.5], "iao_charge": -1.12, "iao_charge_in_the_clean_stack": -1.08}, {"atom": "Si225", "bonds_angstrom": {"N260": 1.67, "N284": 1.693, "N249": 1.703, "N191": 1.903}, "bond_angles_degrees": [87.0, 102.1, 109.1, 109.3, 118.1, 125.7], "iao_charge": 1.51, "iao_charge_in_the_clean_stack": 1.51}, {"atom": "N273", "bonds_angstrom": {"Si205": 1.797, "Si206": 1.801, "Si214": 1.802}, "bond_angles_degrees": [106.8, 113.6, 115.6], "iao_charge": -1.08, "iao_charge_in_the_clean_stack": -1.13}], "distances_across_the_defect_angstrom": {"Si214–Si194": 3.11, "Si231–Si194": 3.98, "Si231–Si214": 4.4}, "new_bonds_angstrom": {"N191–Si225": 1.9, "Si214–N273": 1.8, "Si217–N254": 2.1, "Si231–N295": 1.73}, "broken_bonds_angstrom": {"Si200–N295": 2.75, "Si225–N273": 2.81}, "largest_move_of_a_host_atom_angstrom": {"within 5 Å": 1.28, "beyond": 0.76}, "hirshfeld_spins": {"Si194": 0.55, "N266": 0.09}, "hyperfine_couplings_MHz": [{"atom": "Si194", "isotope": "Si-29", "isotropic": -955.5, "principal_values": [-1073.4, -897.1, -896.1]}, {"atom": "N291", "isotope": "N-14", "isotropic": 26.6, "principal_values": [24.5, 24.9, 30.5]}, {"atom": "N266", "isotope": "N-14", "isotropic": 19.7, "principal_values": [14.5, 14.8, 29.8]}, {"atom": "N282", "isotope": "N-14", "isotropic": 21.2, "principal_values": [17.2, 17.5, 28.8]}], "localised_orbitals": [{"eV": 1.85, "spin": "up", "filling": 1.0, "share_on_the_near_atoms": 0.86, "largest_shares": {"Si194": 0.46, "N266": 0.12, "N282": 0.1}}, {"eV": 4.59, "spin": "down", "filling": 0.0, "share_on_the_near_atoms": 0.66, "largest_shares": {"Si194": 0.34, "N266": 0.07, "N282": 0.06}}], "included_correction_for_periodic_images_eV": 0.36, "near_atoms_angstrom": {"Si194": [1.49, 0.0, -1.08], "N282": [0.1, 0.52, -2.07], "N242": [0.88, -1.77, 1.41], "Si231": [-0.9, -1.6, 1.67], "H190": [0.49, 1.52, 1.92], "N291": [1.79, -1.74, -1.24], "N261": [-2.31, -1.41, 0.74], "Si214": [-1.19, -0.5, -2.58], "N189": [-0.02, 2.36, 1.68], "N243": [-1.39, -0.21, 2.58], "N284": [-1.27, -2.02, -1.72], "Si203": [-0.42, 2.17, -2.01], "Si167": [1.41, -2.74, 0.12], "N289": [-2.68, 0.09, -1.64], "Si218": [-2.68, -1.54, -0.88], "N266": [2.82, 1.15, -1.35], "N251": [-1.81, 2.65, -1.06], "H178": [3.24, -0.84, 0.86], "Si217": [0.84, -2.37, 3.11], "N295": [-0.87, -3.06, 2.62], "Si225": [-0.75, -3.31, -2.67], "N273": [-1.09, -1.03, -4.3], "N249": [0.69, -2.87, -3.47], "Si205": [0.45, -1.82, -4.78], "Si239": [-0.36, -4.66, 2.14], "N260": [-1.81, -3.51, -3.95], "N191": [-1.23, -5.07, -2.13], "N287": [-0.8, 4.61, 3.37], "Si206": [-2.41, -2.15, -4.78], "H163": [-1.63, -3.39, 4.72], "Si200": [-1.85, -4.91, 4.4], "N185": [-3.38, -5.09, 3.68], "N2": [-1.55, 4.85, 6.0]}}, "change of HSE06's formation energy in a cell of twice the area, eV": -0.09, "higher_forms_without_the_electronic_search": {"HSE06": [{"eV_higher": 0.12, "net_spin_moment_mu_B": 1, "new_bonds_angstrom": {"N191–Si225": 1.9, "Si214–N273": 1.79, "Si231–N295": 1.71}, "broken_bonds_angstrom": {"Si217–N295": 3.24, "Si225–N273": 2.82}}], "r²SCAN": [{"eV_higher": 0.06, "net_spin_moment_mu_B": 1, "new_bonds_angstrom": {"N191–Si225": 1.9, "Si214–N273": 1.79, "Si231–N295": 1.71}, "broken_bonds_angstrom": {"Si217–N295": 3.27, "Si225–N273": 2.83}}, {"eV_higher": 0.22, "net_spin_moment_mu_B": 1, "new_bonds_angstrom": {"N191–Si225": 1.9, "Si214–N273": 1.81, "Si217–N254": 2.1, "Si231–N295": 1.73}, "broken_bonds_angstrom": {"Si200–N295": 2.79, "Si225–N273": 2.81}}, {"eV_higher": 0.82, "net_spin_moment_mu_B": 1, "new_bonds_angstrom": {"N191–Si225": 1.9, "Si214–N273": 1.78}, "broken_bonds_angstrom": {"Si225–N273": 2.84}}]}}, {"charge": "+1", "formation_energy_eV": {"HSE06": -0.87, "HISS": -0.54, "r²SCAN": -0.37}, "in_HSE06": {"net_spin_moment_mu_B": 0, "atoms": [{"atom": "Si231", "bonds_angstrom": {"N242": 1.774, "N243": 1.784, "N261": 1.804, "Si194": 2.62}, "bond_angles_degrees": [81.7, 88.3, 115.1, 116.2, 116.4, 141.4], "iao_charge": 1.1, "iao_charge_in_the_clean_stack": 1.5}, {"atom": "Si214", "bonds_angstrom": {"N282": 1.718, "N284": 1.735, "N273": 1.799, "N289": 1.842}, "bond_angles_degrees": [90.1, 102.0, 105.3, 112.3, 113.8, 130.1], "iao_charge": 1.45, "iao_charge_in_the_clean_stack": 1.44}, {"atom": "Si194", "bonds_angstrom": {"N282": 1.771, "N291": 1.785, "N266": 1.84, "Si231": 2.62}, "bond_angles_degrees": [91.4, 102.0, 102.7, 111.7, 115.5, 133.9], "iao_charge": 1.11, "iao_charge_in_the_clean_stack": 1.46}, {"atom": "Si225", "bonds_angstrom": {"N260": 1.672, "N284": 1.681, "N249": 1.703, "N191": 1.907}, "bond_angles_degrees": [86.7, 102.3, 107.0, 108.9, 119.0, 127.2], "iao_charge": 1.52, "iao_charge_in_the_clean_stack": 1.51}, {"atom": "N273", "bonds_angstrom": {"Si206": 1.789, "Si205": 1.795, "Si214": 1.799}, "bond_angles_degrees": [107.3, 112.2, 115.1], "iao_charge": -1.07, "iao_charge_in_the_clean_stack": -1.13}], "distances_across_the_defect_angstrom": {"Si231–Si194": 2.62, "Si214–Si194": 3.01, "Si231–Si214": 3.84}, "new_bonds_angstrom": {"N191–Si225": 1.91, "Si194–Si231": 2.62, "Si214–N273": 1.8}, "broken_bonds_angstrom": {"Si225–N273": 2.84}, "largest_move_of_a_host_atom_angstrom": {"within 5 Å": 1.34, "beyond": 0.78}, "included_correction_for_periodic_images_eV": 0.11, "near_atoms_angstrom": {"Si231": [-0.37, -0.72, 1.1], "Si194": [1.18, -0.1, -0.91], "N282": [0.04, 0.49, -2.13], "N261": [-2.03, -1.29, 0.68], "N242": [0.8, -1.97, 1.55], "N291": [1.7, -1.8, -1.1], "N243": [-1.25, 0.03, 2.46], "N189": [0.1, 2.32, 1.76], "Si214": [-1.25, -0.52, -2.64], "N284": [-1.28, -2.03, -1.77], "Si203": [-0.48, 2.14, -2.03], "N266": [2.6, 1.06, -1.13], "H190": [0.84, 1.86, 2.26], "Si218": [-2.62, -1.54, -0.85], "N289": [-2.72, 0.05, -1.69], "Si167": [1.38, -2.9, 0.23], "N251": [-1.85, 2.6, -1.07], "H178": [3.26, -0.97, 0.89], "Si225": [-0.75, -3.34, -2.68], "N249": [0.7, -2.87, -3.44], "N273": [-1.11, -1.07, -4.34], "Si205": [0.45, -1.84, -4.77], "N260": [-1.78, -3.56, -3.97], "N191": [-1.25, -5.1, -2.13], "Si206": [-2.41, -2.22, -4.79]}}, "change of HSE06's formation energy in a cell of twice the area, eV": 0.03, "higher_forms_without_the_electronic_search": {"r²SCAN": [{"eV_higher": 0.79, "net_spin_moment_mu_B": 0, "new_bonds_angstrom": {"N191–Si225": 1.91, "Si214–N273": 1.83, "Si217–N254": 1.85, "Si231–N270": 1.84}, "broken_bonds_angstrom": {"Si217–N270": 2.66, "Si225–N273": 2.83, "Si231–N261": 3.25}}, {"eV_higher": 0.99, "net_spin_moment_mu_B": 0, "new_bonds_angstrom": {"Si214–Si231": 2.31}}, {"eV_higher": 1.33, "net_spin_moment_mu_B": 0, "new_bonds_angstrom": {"Si214–Si231": 2.4, "Si231–N295": 1.75}, "broken_bonds_angstrom": {"Si200–N295": 3.2, "Si231–N242": 2.79}}, {"eV_higher": 1.43, "net_spin_moment_mu_B": 0, "new_bonds_angstrom": {"N191–Si225": 1.91, "Si214–N273": 1.83, "Si217–N254": 2.11, "Si231–N295": 1.75}, "broken_bonds_angstrom": {"Si200–N295": 2.69, "Si225–N273": 2.84}}]}}, {"charge": "0", "formation_energy_eV": {"HSE06": 3.05, "HISS": 3.4, "r²SCAN": 3.09}, "in_HSE06": {"net_spin_moment_mu_B": 1, "atoms": [{"atom": "Si231", "bonds_angstrom": {"N243": 1.741, "N242": 1.764, "N261": 1.794, "Si214": 2.304}, "bond_angles_degrees": [83.8, 86.3, 114.3, 117.3, 123.4, 123.6], "iao_charge": 1.09, "iao_charge_in_the_clean_stack": 1.5}, {"atom": "Si214", "bonds_angstrom": {"N282": 1.676, "N284": 1.762, "N289": 1.801, "Si231": 2.304}, "bond_angles_degrees": [87.3, 91.2, 103.8, 115.0, 120.1, 128.4], "iao_charge": 1.1, "iao_charge_in_the_clean_stack": 1.44}, {"atom": "Si194", "bonds_angstrom": {"N266": 1.757, "N282": 1.765, "N291": 1.804}, "bond_angles_degrees": [105.9, 111.6, 124.2], "iao_charge": 1.09, "iao_charge_in_the_clean_stack": 1.46}], "distances_across_the_defect_angstrom": {"Si231–Si214": 2.3, "Si214–Si194": 2.87, "Si231–Si194": 4.05}, "new_bonds_angstrom": {"Si214–Si231": 2.3}, "largest_move_of_a_host_atom_angstrom": {"within 5 Å": 0.86, "beyond": 0.1}, "hirshfeld_spins": {"Si194": 0.52, "N266": 0.08}, "hyperfine_couplings_MHz": [{"atom": "Si194", "isotope": "Si-29", "isotropic": -1004.0, "principal_values": [-1122.2, -945.3, -944.5]}, {"atom": "N291", "isotope": "N-14", "isotropic": 37.4, "principal_values": [34.4, 35.0, 42.9]}, {"atom": "N266", "isotope": "N-14", "isotropic": 30.5, "principal_values": [26.3, 26.7, 38.5]}, {"atom": "N282", "isotope": "N-14", "isotropic": 32.9, "principal_values": [30.7, 31.0, 37.0]}], "localised_orbitals": [{"eV": 2.3, "spin": "up", "filling": 1.0, "share_on_the_near_atoms": 0.64, "largest_shares": {"Si194": 0.45, "N266": 0.1, "N282": 0.07}}, {"eV": 4.95, "spin": "down", "filling": 0.0, "share_on_the_near_atoms": 0.45, "largest_shares": {"Si194": 0.3, "N266": 0.05}}], "included_correction_for_periodic_images_eV": 0.0, "near_atoms_angstrom": {"Si214": [-0.94, -0.24, -1.01], "Si231": [-0.75, -0.92, 1.18], "N282": [0.17, 0.61, -1.94], "N242": [0.67, -1.92, 1.51], "Si194": [1.79, -0.09, -1.86], "N284": [-1.25, -1.89, -1.54], "N291": [1.77, -1.75, -1.17], "N189": [0.05, 2.3, 1.74], "N243": [-1.44, -0.06, 2.53], "H190": [0.77, 1.77, 2.22], "N289": [-2.7, 0.07, -1.2], "N261": [-2.39, -1.59, 0.91], "Si203": [-0.45, 2.25, -1.99], "Si167": [1.33, -2.81, 0.17], "N251": [-1.82, 2.5, -0.88], "Si218": [-2.78, -1.66, -0.74], "H178": [3.14, -0.87, 0.69], "N266": [2.84, 1.21, -1.28]}}, "change of HSE06's formation energy in a cell of twice the area, eV": 0.0, "higher_forms_without_the_electronic_search": {"r²SCAN": [{"eV_higher": 0.05, "net_spin_moment_mu_B": 1, "new_bonds_angstrom": {"Si214–Si231": 2.32}}]}}, {"charge": "−1", "formation_energy_eV": {"HSE06": 6.89, "HISS": 7.81, "r²SCAN": 6.47}, "in_HSE06": {"net_spin_moment_mu_B": 0, "atoms": [{"atom": "Si231", "bonds_angstrom": {"N261": 1.748, "N243": 1.751, "N242": 1.773, "Si214": 2.316}, "bond_angles_degrees": [85.9, 91.8, 94.6, 114.5, 129.3, 145.5], "iao_charge": 1.13, "iao_charge_in_the_clean_stack": 1.5}, {"atom": "Si214", "bonds_angstrom": {"N282": 1.71, "N284": 1.727, "N291": 1.827, "Si231": 2.316}, "bond_angles_degrees": [94.9, 102.6, 102.8, 109.2, 114.3, 129.5], "iao_charge": 1.07, "iao_charge_in_the_clean_stack": 1.44}, {"atom": "Si194", "bonds_angstrom": {"N266": 1.751, "N282": 1.806}, "bond_angles_degrees": [103.2], "iao_charge": 0.73, "iao_charge_in_the_clean_stack": 1.46}, {"atom": "N291", "bonds_angstrom": {"Si167": 1.761, "Si193": 1.771, "Si214": 1.827}, "bond_angles_degrees": [105.4, 114.9, 121.9], "iao_charge": -1.05, "iao_charge_in_the_clean_stack": -1.07}, {"atom": "N289", "bonds_angstrom": {"Si229": 1.651, "Si218": 1.66}, "bond_angles_degrees": [129.9], "iao_charge": -1.2, "iao_charge_in_the_clean_stack": -1.07}], "distances_across_the_defect_angstrom": {"Si231–Si214": 2.32, "Si214–Si194": 2.7, "Si231–Si194": 4.66}, "new_bonds_angstrom": {"Si214–Si231": 2.32, "Si214–N291": 1.83}, "broken_bonds_angstrom": {"Si194–N291": 2.64, "Si214–N289": 3.3}, "largest_move_of_a_host_atom_angstrom": {"within 5 Å": 1.48, "beyond": 0.65}, "localised_orbitals": [{"eV": 2.17, "spin": "both", "filling": 1.0, "share_on_the_near_atoms": 0.55, "largest_shares": {"Si194": 0.37, "N266": 0.09, "N282": 0.08, "N296": 0.06}}], "included_correction_for_periodic_images_eV": 0.12, "near_atoms_angstrom": {"Si214": [0.05, -0.84, -1.01], "Si231": [-0.66, -0.96, 1.19], "N282": [0.37, 0.53, -1.97], "N291": [1.5, -1.94, -1.03], "N242": [0.72, -1.98, 1.64], "N284": [-1.21, -1.86, -1.62], "N261": [-2.3, -1.42, 0.79], "Si203": [-0.47, 2.07, -1.92], "N189": [0.04, 2.24, 1.79], "N243": [-1.37, -0.08, 2.53], "H190": [0.75, 1.7, 2.27], "H178": [2.92, -1.02, -0.29], "Si194": [2.11, 0.25, -2.35], "Si218": [-2.72, -1.41, -0.87], "N251": [-1.83, 2.46, -0.88], "Si167": [1.31, -3.0, 0.37], "N289": [-3.08, 0.12, -1.41], "N266": [2.94, 1.39, -1.3], "Si229": [-3.35, 1.51, -0.56], "Si193": [2.05, -2.75, -2.5]}}, "change of HSE06's formation energy in a cell of twice the area, eV": -0.13, "higher_forms_without_the_electronic_search": {"HSE06": [{"eV_higher": 0.08, "net_spin_moment_mu_B": 0, "new_bonds_angstrom": {"Si214–Si231": 2.31}}], "r²SCAN": [{"eV_higher": 0.1, "net_spin_moment_mu_B": 0, "new_bonds_angstrom": {"Si214–Si231": 2.31}}, {"eV_higher": 0.13, "net_spin_moment_mu_B": 0, "new_bonds_angstrom": {"Si214–Si231": 2.31}}]}}], "to_add_to_HSE06's_formation_energies_eV": {"with N from amorphous Si₃N₄ that is in equilibrium with the element Si": -1.57}, "charges_tried_and_not_held": {"HSE06": {"−2": "an electron lay in the stack's own empty states, wholly or in part"}, "r²SCAN": {"−2": "an electron lay in the stack's own empty states, wholly or in part"}}, "agreement_of_the_functionals": {"formation_energies_of_one_sign": "5 of 5"}, "run_times": ["r²SCAN relaxation in our DFT code (298 atoms): 88 s on 16 vCPUs (AMD EPYC).", "search of the defect's forms with the learned potential PET-MAD, 2 runs (297 atoms): 682 to 1,287 s each on 16 vCPUs (AMD EPYC, Intel Xeon).", "r²SCAN single point with a search for lower states in our DFT code (298 atoms): 146 s on 16 vCPUs (AMD EPYC).", "r²SCAN rough single points on the proposed forms in our DFT code, 7 runs (297 atoms): 198 to 300 s each on 16 vCPUs (AMD EPYC 9755, Intel Xeon 6975P-C, Intel Xeon Platinum 8488C).", "r²SCAN relaxation in our DFT code, 36 runs (297 to 298 atoms): 12 to 34 s each on one H100.", "relaxations with a learned potential, and not DFT, 10 runs (297 atoms): 9 to 27 s each on one shared H100.", "r²SCAN single point with a search for lower states in our DFT code, 6 runs (297 atoms): 12 to 17 s each on one H100.", "HSE06 relaxation in our DFT code (298 atoms): 22 s on one H200.", "HSE06 single point with a search for lower states in our DFT code (298 atoms): 43 s on one H200.", "HSE06 relaxation in our DFT code, 13 runs (297 to 595 atoms): 17 to 104 s each on one H100.", "HSE06 single point with a search for lower states in our DFT code, 8 runs (297 atoms): 40 to 96 s each on one H100.", "HISS single point with a search for lower states in our DFT code, 5 runs (297 atoms): 55 to 59 s each on one H100.", "HISS single point with a search for lower states in our DFT code (298 atoms): 59 s on one H200.", "TASK single point with a search for lower states in our DFT code, 5 runs (297 atoms): 13 to 19 s each on one H100.", "TASK single point with a search for lower states in our DFT code (298 atoms): 153 s on 16 vCPUs (AMD EPYC).", "HSE06 relaxation in our DFT code (596 atoms): 509 s on 60 vCPUs (AMD EPYC)."]}